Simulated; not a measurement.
{"film": "silicon-rich hydrogenated amorphous silicon nitride (SiN:H) with 13% H", "guest": "Nb", "method": "Plane-wave PAW DFT in our DFT code, at Γ, in fixed periodic cells with one added atom of the guest. Many starts were proposed by a learned potential, and r²SCAN found every structure here, with a cutoff of 330 eV, coarse grids and a held total spin. Energies are single points at those structures, with a free spin and the program's search for lower electronic states, in r²SCAN, r²SCAN+rVV10 and PBEsol at 570 eV, and in HSE06 and DD-PBE0 at 510 eV. (The cutoffs are smooth, and the program's warnings quote their upper ends, 10% higher.) Another method may prefer another site, spin or path than r²SCAN's. DD-PBE0 is PBE0 with 1/ε∞ of exact exchange, here 0.25. A full shell with a wide gap was tested for a magnetic state only in r²SCAN. There is no spin–orbit coupling, and no thermal or zero-point term. A cell's highest filled and lowest empty Kohn–Sham levels are given where they lie at the guest, shifted for its images, which can put them outside the gap.", "cells": "The film is modelled by 5 periodic cells, with no surface, which were chosen from 12 for a low energy and a wide gap. Each was built from chosen groups, with no dangling bond, by Wooten, Winer and Weaire's bond switching on our own rough springs, at a chosen 2.6 g/cm³, so its chemistry is assumed, and a deposited film has more defects. The learned potential PET-MAD-S 1.6 then relaxed each, with or without a brief anneal, and kept whichever of 50 or more local disturbances lowered it, and r²SCAN+rVV10 relaxed it to zero stress. This record uses 2 of them.", "check_against_measurements": "We found no measured energy of solution or charge level to check these against. Ten ions' bonds in silica, two silicate glasses and As₂Se₃ were a mean of 3.7% from those in X-ray absorption, and mostly too long, which missed our mark of 3%. The measured ions have compensating charges nearby, which these lack, and six are in a glass of another composition.", "known_errors": "Cells scatter by a median 0.14 eV, and in 10 trials another seed's first search moved the stablest energy by a mean of 0.15 eV (each about 6% of a typical one), and at worst by 0.65 eV. In cells four times as large, 9 energies at charge +1 moved by a mean of 0.02 eV (about 1%), 16 at +2 by 0.10 eV (2%), and 10 at higher charges by 0.25 eV (5%), and at worst by 0.53 eV. About a tenth of charged sites have a potential that is centred away from the guest, and can be further off. VASP's r²SCAN, at the same structures, differed from 21 energies of solution by a mean of 0.04 eV (1.5%). A search twice as hard found a site over 0.1 eV lower for 16 of 81 charges, and ended that much higher for 3. Real films have rarer and deeper sites, and other defects, than a few small cells do, and their density may differ.", "film_alone": {"atoms_in_a_cell": {"Si": 52, "N": 56, "H": 16}, "density_g_per_cm3": 2.63, "r²SCAN_permittivity_at_Γ_as_a_median_of_three_cells": {"static": 7.06, "optical": 4.07}, "gap_at_Γ_eV": {"r²SCAN": 2.62, "r²SCAN+rVV10": 2.59, "PBEsol": 2.21, "HSE06": 3.29, "DD-PBE0": 4.03}, "flaws_summed_over_these_cells": {"Si with 3 bonds": 2}}, "definitions": "An energy of solution is that of moving one atom from its own crystal (bcc Nb, relaxed in each semilocal method on a dense mesh), or from the vacuum, to the lowest site found in a cell. Any electrons go to or from the middle of that method's gap. A real contact sets another Fermi level, and each eV higher adds the charge × 1 eV, so a negative energy needn't mean that the metal dissolves. A charge is the whole cell's, and needn't be the guest's oxidation state. Its images are corrected by Kumagai and Oba's scheme. Charges from 0 to +4 were tried. A learned potential relaxed over 100 starts in a cell, in its voids and its bonds, and at each charge r²SCAN relaxed the lowest few and some others. In cell 1 r²SCAN also started from low sites found there for V. The guest replaces no atom, so a slow reaction with the film could end lower. A charge has values only if r²SCAN leaves no loose electron, hole or spin in the film in at least half of the cells, though the film's own bonds may take up or give a pair of electrons. A level under 0 or over the gap lies in a band. Two of the film's atoms count as bonded up to 0.33 Å over their covalent radii's sum, unless both are Si, Ge, B or P and they share two or more N, O or C neighbours. A bond is listed as broken or made only if their distance also changes by over 0.5 Å, and a metal's contacts with metals, Si or Ge aren't listed.", "stablest_charge_at_mid-gap": {"r²SCAN": "0", "r²SCAN+rVV10": "0", "PBEsol": "0", "HSE06": "0", "DD-PBE0": "0"}, "its_mean_energy_of_solution_eV": {"from_its_crystal": {"r²SCAN+rVV10": 1.48, "PBEsol": 1.96}, "from_the_free_atom": {"r²SCAN": -4.8, "r²SCAN+rVV10": -5.28, "PBEsol": -5.75, "HSE06": -4.46, "DD-PBE0": -4.47}}, "references'_moments_μB": {"the_free_atom": 5.0}, "mean_charge_levels_over_the_valence_edge_eV": {"r²SCAN": {"+3/+2": -0.4, "+1/0": 0.74}, "r²SCAN+rVV10": {"+3/+2": -0.41, "+2/+1": 0.11, "+1/0": 0.72}, "PBEsol": {"+3/+2": -0.45, "+2/+1": 0.07, "+1/0": 0.82}, "HSE06": {"+3/+2": 0.05, "+2/+1": 0.53, "+1/0": 1.25}, "DD-PBE0": {"+3/+2": 0.42, "+2/+1": 0.9, "+1/0": 1.61}}, "methods_agree_on": {"the_stablest_charge": true, "the_sign_from_its_crystal": true, "the_sign_from_the_free_atom": true}, "by_charge": {"0": {"mean_from_its_crystal_eV": {"r²SCAN+rVV10": 1.48, "PBEsol": 1.96}, "mean_from_the_free_atom_eV": {"r²SCAN": -4.8, "r²SCAN+rVV10": -5.28, "PBEsol": -5.75, "HSE06": -4.46, "DD-PBE0": -4.47}, "r²SCAN_lowest_sites": {"cell 1": {"film's_bonds_changed": {"broken": {"Si–H": 1, "Si–N": 1, "N–H": 1}, "made": {"Si–N": 1, "Si–H": 2}}, "neighbours_Å": "H 1.81, N 2.13, N 2.34, N 2.48, N 2.52", "cell's_moment_μB": 3.0, "guest's_Hirshfeld_moment_μB": 2.24, "highest_filled_level": {"over_the_film's_valence_edge_eV": 1.05, "share_on_the_guest": 0.59}}, "cell 2": {"from_its_crystal_eV": 1.07, "film's_bonds_changed": {"broken": {"Si–H": 2, "Si–N": 1}, "made": {"Si–H": 1}}, "neighbours_Å": "H 1.78, N 2.07, N 2.32, N 2.37, Si 2.54, Si 2.70", "cell's_moment_μB": 1.0, "guest's_Hirshfeld_moment_μB": 0.74, "highest_filled_level": {"over_the_film's_valence_edge_eV": 0.56, "share_on_the_guest": 0.56}, "lowest_empty_level": {"over_the_film's_valence_edge_eV": 2.08, "share_on_the_guest": 0.52}, "atoms_within_3.6_Å_of_the_guest_xyz": "H 0.51 1.59 0.59; N -0.82 0.52 -1.83; N 0.02 -0.38 2.29; N 0.45 -2.16 -0.86; Si -2.16 0.97 0.93; Si 2.66 -0.02 0.45; H 0.29 0.56 2.63; Si 1.49 -1.36 2.20; Si 1.83 -1.71 -1.87; N -3.14 0.37 -0.41; Si 0.90 -2.98 0.72; Si -2.53 0.91 -1.97; H -1.61 -1.63 -2.43; N 3.08 -0.93 -0.99; Si -0.14 0.39 -3.39; N 1.33 -0.56 -3.11; Si -0.78 -2.75 -2.02; N -2.70 0.01 2.29; Si -1.47 -0.71 3.18"}}}, "+1": {"mean_from_its_crystal_eV": {"r²SCAN+rVV10": 2.06, "PBEsol": 2.24}, "mean_from_the_free_atom_eV": {"r²SCAN": -4.23, "r²SCAN+rVV10": -4.7, "PBEsol": -5.46, "HSE06": -4.06, "DD-PBE0": -4.06}, "r²SCAN_lowest_sites": {"cell 1": {"charge_correction_in_that_eV": 0.25, "film's_bonds_changed": "none", "neighbours_Å": "H 1.96, N 2.36, N 2.47, Si 2.55", "cell's_moment_μB": 2.0, "guest's_Hirshfeld_moment_μB": 1.61, "highest_filled_level": {"over_the_film's_valence_edge_eV": -0.15, "share_on_the_guest": 0.65}, "lowest_empty_level": {"over_the_film's_valence_edge_eV": 1.5, "share_on_the_guest": 0.61}}, "cell 2": {"from_its_crystal_eV": 1.92, "charge_correction_in_that_eV": 0.25, "film's_bonds_changed": {"broken": {"Si–H": 2, "Si–N": 1}, "made": {"Si–H": 1}}, "neighbours_Å": "H 1.77, N 2.02, N 2.26, N 2.34, Si 2.56, Si 2.77", "cell's_moment_μB": 0, "lowest_empty_level": {"over_the_film's_valence_edge_eV": 0.47, "share_on_the_guest": 0.59}, "atoms_within_3.6_Å_of_the_guest_xyz": "H 0.41 1.64 0.50; N -0.77 0.55 -1.78; N 0.03 -0.35 2.23; N 0.50 -2.12 -0.85; Si -2.14 1.05 0.94; H 0.27 0.61 2.53; Si 2.74 0.02 0.44; Si 1.52 -1.34 2.25; N -3.07 0.40 -0.40; Si 1.88 -1.68 -1.87; Si 0.96 -2.95 0.72; H -1.55 -1.58 -2.42; Si -2.49 0.96 -1.97; N 3.12 -0.89 -0.99; Si -0.08 0.43 -3.38; N 1.38 -0.52 -3.09; Si -0.73 -2.72 -2.02; N -2.65 0.07 2.29; Si -1.44 -0.67 3.20"}}}, "+2": {"mean_from_its_crystal_eV": {"r²SCAN": 3.38, "r²SCAN+rVV10": 3.24, "PBEsol": 3.28}, "mean_from_the_free_atom_eV": {"r²SCAN": -3.04, "r²SCAN+rVV10": -3.52, "PBEsol": -4.43, "HSE06": -2.95, "DD-PBE0": -2.95}, "r²SCAN_lowest_sites": {"cell 1": {"from_its_crystal_eV": 3.54, "charge_correction_in_that_eV": 0.99, "film's_bonds_changed": "none", "neighbours_Å": "H 2.04, H 2.07, N 2.31, N 2.36, N 2.36, N 2.38", "cell's_moment_μB": 3.0, "guest's_Hirshfeld_moment_μB": 2.16, "highest_filled_level": {"over_the_film's_valence_edge_eV": -0.29, "share_on_the_guest": 0.53}, "lowest_empty_level": {"over_the_film's_valence_edge_eV": 1.19, "share_on_the_guest": 0.38}, "atoms_within_3.6_Å_of_the_guest_xyz": "H 1.03 -1.46 -0.98; H 0.90 0.81 -1.67; N 0.75 2.12 0.48; N 1.85 -0.24 1.45; N -0.64 -0.47 2.22; N -2.35 0.02 -0.40; Si 1.39 2.22 -1.19; Si 0.85 -1.34 2.43; Si 1.87 1.52 1.74; Si -0.95 2.73 0.72; H 2.72 -0.64 1.10; Si -2.37 1.74 -0.75; Si 0.71 -2.92 -1.27; N 0.86 -2.83 1.57; Si -0.58 1.11 3.15; N -0.82 -3.35 -0.65; N -1.60 2.26 -2.17; Si -2.97 -0.96 -1.69; N -1.55 2.24 2.30"}, "cell 2": {"from_its_crystal_eV": 3.22, "charge_correction_in_that_eV": 0.89, "film's_bonds_changed": {"broken": {"Si–H": 2, "Si–N": 1}, "made": {"Si–H": 1}}, "neighbours_Å": "H 1.75, N 2.17, N 2.22, N 2.25, Si 2.67", "cell's_moment_μB": 1.0, "guest's_Hirshfeld_moment_μB": 0.01, "atoms_within_3.6_Å_of_the_guest_xyz": "H 1.19 1.16 -0.53; N 0.27 -1.91 -0.98; N -0.95 0.71 -1.88; N -0.09 -0.08 2.24; Si 2.62 0.15 0.39; Si -2.31 1.06 0.84; Si 1.39 -1.05 2.12; H 0.16 0.84 2.64; Si 0.74 -2.73 0.61; Si 1.70 -1.52 -2.00; N 2.92 -0.75 -1.07; N -3.28 0.48 -0.49; H -1.76 -1.42 -2.57; N 1.21 -0.36 -3.21; Si -2.64 1.01 -2.01; Si -0.94 -2.56 -2.17; Si -0.26 0.60 -3.46; Si -1.59 -0.51 3.14; N -2.82 0.17 2.22"}}}, "+3": {"mean_from_its_crystal_eV": {"r²SCAN": 5.09, "r²SCAN+rVV10": 4.93, "PBEsol": 4.83}, "mean_from_the_free_atom_eV": {"r²SCAN": -1.33, "r²SCAN+rVV10": -1.83, "PBEsol": -2.87, "HSE06": -1.36, "DD-PBE0": -1.36}, "r²SCAN_lowest_sites": {"cell 1": {"from_its_crystal_eV": 5.12, "charge_correction_in_that_eV": 2.14, "film's_bonds_changed": "none", "neighbours_Å": "H 1.92, H 2.12, N 2.31, N 2.32, N 2.32, N 2.37, N 2.87", "cell's_moment_μB": 2.0, "guest's_Hirshfeld_moment_μB": 1.59, "lowest_empty_level": {"over_the_film's_valence_edge_eV": -0.36, "share_on_the_guest": 0.54}, "atoms_within_3.6_Å_of_the_guest_xyz": "H 1.27 -1.09 -0.94; H 0.86 0.94 -1.70; N 0.72 2.15 0.44; N -0.59 -0.28 2.22; N -2.28 0.26 -0.36; N 1.87 -0.06 1.45; N -0.77 -2.70 -0.58; Si 0.91 -1.13 2.50; Si 0.79 -2.58 -1.25; Si 1.39 2.34 -1.21; H 2.74 -0.47 1.11; Si 1.89 1.70 1.74; Si -2.35 1.98 -0.73; Si -0.92 2.95 0.74; N 0.93 -2.62 1.63; Si -2.95 -0.68 -1.68; Si -0.53 1.33 3.17; Si -0.56 -3.32 1.06; Si -1.97 -1.34 2.68"}, "cell 2": {"from_its_crystal_eV": 5.06, "charge_correction_in_that_eV": 1.95, "film's_bonds_changed": {"broken": {"Si–N": 2}, "made": {"Si–N": 1}}, "neighbours_Å": "N 1.95, N 2.02, H 2.15, N 2.25, N 2.41, N 2.44", "cell's_moment_μB": 0, "lowest_empty_level": {"over_the_film's_valence_edge_eV": -0.3, "share_on_the_guest": 0.51}}}}}, "charges_with_no_value": {"+4": "In r²SCAN a hole lies in the film, or in a new bond between its anions, in most or all of the cells."}, "doubts": ["Some of these results are doubtful; see the notes after them."], "notes_on_the_results": {"doubts": ["No lower charge than the stablest was tried.", "At charge 0, the cells' sites rank quite differently in PBEsol than in r²SCAN, so the mean there is probably too high, and its levels unsure.", "At charge +2 in cell 2, in r²SCAN, r²SCAN+rVV10, PBEsol, HSE06 and DD-PBE0, a hole lies in the film, or in a new bond between its anions.", "At charge +3 in cell 2, the guest binds to or undoes a flaw of the cell's own (Si with 3 bonds), which may hold some of the charge, and may be rarer in a real film."]}, "run_times": ["the guest's starting places, by geometry alone, 2 runs: 17 to 18 s each on 4 vCPUs (AMD EPYC 9755).", "relaxations with a learned potential, and not DFT, 20 runs (125 atoms): 4 to 27 s each on one shared H100.", "relaxations at each charge, in r²SCAN at the searches' cutoff, in our DFT code, 2 runs (125 atoms): 235 to 243 s each on one H100.", "relaxations at each charge, in r²SCAN at the searches' cutoff, in our DFT code, 6 runs (125 atoms): 107 to 1,359 s each on 4 vCPUs (AMD EPYC 9755).", "relaxations of the film with the guest taken out, in r²SCAN at the searches' cutoff, in our DFT code, 3 runs (124 atoms): 202 to 556 s each on 4 vCPUs (AMD EPYC 9755).", "single points in r²SCAN, with the search for lower states, in our DFT code, 3 runs (124 atoms): 50 to 200 s each on 8 vCPUs (AMD EPYC 9755).", "single points in r²SCAN, then r²SCAN+rVV10, then PBEsol, with the search for lower states, in our DFT code, 10 runs (124 to 125 atoms): 68 to 325 s each on 8 vCPUs (AMD EPYC, AMD EPYC 9755, Intel Xeon).", "single points in HSE06, then DD-PBE0, with the search for lower states, in our DFT code, 2 runs (124 atoms): 13 to 14 s each on one H200.", "single points in HSE06, then DD-PBE0, with the search for lower states, in our DFT code, 8 runs (125 atoms): 24 to 44 s each on one H100.", "the free atom in r²SCAN, in our DFT code (1 atoms): 62 s on 8 vCPUs (AMD EPYC).", "the free atom in r²SCAN+rVV10, in our DFT code (1 atoms): 88 s on 8 vCPUs (AMD EPYC).", "the free atom in PBEsol, in our DFT code (1 atoms): 135 s on 8 vCPUs (AMD EPYC).", "the free atom in HSE06, in our DFT code (1 atoms): 79 s on 8 vCPUs (AMD EPYC).", "the free atom in DD-PBE0, in our DFT code (1 atoms): 114 s on 8 vCPUs (AMD EPYC 9755).", "the guest's own crystal, relaxed in r²SCAN, in our DFT code (1 atoms): 11 s on 8 vCPUs (AMD EPYC).", "the guest's own crystal, relaxed in r²SCAN+rVV10, in our DFT code (1 atoms): 13 s on 8 vCPUs (AMD EPYC).", "the guest's own crystal, relaxed in PBEsol, in our DFT code (1 atoms): 10 s on 8 vCPUs (AMD EPYC)."]}